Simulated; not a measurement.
{"formula": "ZrF4", "space_group": "C2/c", "property": "effective masses", "method": {"name": "r²SCAN without spin–orbit coupling or phonons, as the bare bands' conductivity masses, averaged over each edge's carriers at 300 K", "program": "The DFT code and BoltzTraP2 26.3.1", "known_error": "We have no test on bands as narrow as its holes', whose masses depend strongly on the functional, and whose real carriers often hop as small polarons, while in our tests the electrons' masses of 12 semiconductors were 8% off HSE06's."}, "notes": ["A carrier's mass is the harmonic mean over directions.", "The distance to the next band is the least at one k-point, among the states within 0.1 eV of the edge.", "Coordinates of k are in the reciprocal axes of the conventional cell.", "The remaining notes are on the crystal's structure and ground state.", "A real form can lie above another if it is made at high pressure or temperature. DFT can also misrank two forms, as r²SCAN puts rutile above anatase, and hcp Co above bcc.", "The gap of a halide in r²SCAN is typically 25 to 35% too narrow, by our tests."], "structure": {"cell": {"a": 11.826, "b": 9.976, "c": 7.729, "beta": 126.15}, "sites": [["Zr", "4e", 0, 0.214, 0.25], ["Zr", "8f", 0.2053, 0.4287, 0.8328], ["F", "4c", 0.25, 0.25, 0], ["F", "4e", 0, 0.6068, 0.25], ["F", "8f", 0.1095, 0.2925, 0.5754], ["F", "8f", 0.1172, 0.0541, 0.4556], ["F", "8f", 0.1183, 0.3794, 0.2827], ["F", "8f", 0.1232, 0.1534, 0.1502], ["F", "8f", 0.2121, 0.4707, 0.1063]], "relaxed_in": "r²SCAN", "starting_structure": "a calculated one from the Materials Project"}, "values": {"electron_mass_mₑ": 1.4, "electron_masses_by_direction_mₑ": {"along b": 1.2, "at 16° from c": 1.4, "at 16° from the normal to the bc plane": 1.7}, "electron_density_of_states_mass_mₑ": 1.4, "effective_density_of_conduction_states_at_300_K_per_cm3": 4.1e+19, "conduction_bottom_at": "Γ", "distance_to_the_next_conduction_band_eV": 0.81, "hole_mass_mₑ": 6.4, "hole_masses_by_direction_mₑ": {"at 5° from [10−1]": 3.5, "along b": 8.4, "at 24° from [101]": 15}, "hole_density_of_states_mass_mₑ": 8.6, "effective_density_of_valence_states_at_300_K_per_cm3": 6.3e+20, "valence_top_at": "near k = (0.64, 0, −0.65)", "distance_to_the_next_valence_band_eV": 0.0}, "ground_state": {"method": "r²SCAN", "program": "dft", "energy_above_hull_meV_per_atom": 6, "magnetic_order": "none"}, "notes_on_the_results": {"notes": ["The remaining notes are on the crystal's structure and ground state.", "The crystal lies 6 meV per atom above another structure of this formula, a measured one (COD 2019609) in space group P2_1/c."]}, "run_times": {"this_property": ["r²SCAN single point with band energies, 5 runs (30 atoms, 3×3×3 k-mesh): from 8 s (bands at 48 k-points) to 34 s (bands at 320 k-points) on 16 vCPUs (AMD EPYC), summing to 2.1 min.", "r²SCAN single point with band energies (30 atoms, 3×3×3 k-mesh, bands at 1 k-point): 11 s on 4 vCPUs (AMD EPYC).", "BoltzTraP2, band interpolation and Boltzmann transport (30 atoms, 11 bands, 485 irreducible k-points): 9 s on 4 vCPUs (AMD EPYC).", "Together these used 34 vCPU-minutes."]}}